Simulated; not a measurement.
{"film": "amorphous In–Ga oxide (In:Ga = 1:2)", "defect": "an oxygen vacancy", "method": "Plane-wave PAW DFT in VASP 6.6.1, with the potentials In_d, Ga_d_GW, Zn, O and H, at 450 eV, in a periodic amorphous cell of about 72 metal atoms, made self-consistent at the one k-point (¼, ¼, ¼). Each run begins with a rough one in PBEsol, which in a charged cell gives a BRMIX warning, as it starts from neutral atoms. Every run is a single point at a structure that r²SCAN relaxed in our DFT code, in a cell that a learned potential had quenched. A defect's structure is a minimum from a search about one site. It needn't be the lowest there, nor its charge the stable one. The cell has one defect for about 100 O, and a uniform background cancels any charge. Its O are matched to the perfect film's by the least movement, which also names any vacant site, and a distance from the defect is from the nearest of that site and its H. r²SCAN and LAK are meta-GGAs, and HSE06 is a screened hybrid. A quadrupole coupling, as NMR sees it, is C_Q = eQV_zz/h, where V_zz is the largest principal value in size of the electric field gradient at the nucleus, with the atoms at rest and no spin. η is that tensor's asymmetry, from 0 to 1, and near 1 the sign of C_Q means little. Q is 2.85783 for ²H, −25.58 for ¹⁷O, 772 for ¹¹⁵In, 107 for ⁷¹Ga and 122 for ⁶⁷Zn, in mb (Pyykkö, Mol. Phys. 116, 1328, 2018), the last good to 8%. The cores are frozen, so their polarisation is left out. The atoms described are any H, any hydroxyl's O, the nearest metal to any H on metal and, where electrons are trapped, the nearby metal or pair of metals whose spheres gain most s electrons in r²SCAN. Beside an H, those must also match the metals that hold the electrons in our DFT code. If that leaves no O or no metal, the most changed one is added, which is that within 4 Å whose 1s level the defect moves most, up or down. In, Ga and Zn count as bonded to O within 2.65, 2.35 and 2.5 Å, and to H within 2.45, 2.2 and 2.25, and H to O within 1.3.", "film's_making": "The film is modelled by 8 cubic, periodic and stoichiometric cells of 180 atoms, with no surface and no hydrogen of their own. A learned potential cooled each from a melt, at 10 K/ps from 1,900 to 700 K, at no pressure. r²SCAN relaxed the cells to zero pressure, though a cube keeps a shear stress of about 1 GPa, and aged them: it put a vacancy (neutral, and +2) or a proton at each O, or a hydride beside each metal atom, relaxed, undid that and relaxed again, and kept any form that was over 0.04 eV lower with no O–O or metal–metal bond. A wider search can still find lower ones. A sputtered or ALD film isn't made so, and its structure may differ.", "known_errors": "Against PySCF's r²SCAN with all electrons in 11 small molecules, the gradients at In, Ga and Zn were on average 10 to 12% too small with the usual potentials, and 2 to 4% with semicore ones, which free the next s and p shells. With either they were about 4% too small at O, and 3% too large at H. In four cells of amorphous InGaZnO₄, semicore potentials raised In's by 10%, Ga's by 9% and Zn's by 4%. No value here is corrected for that. In five defects' cells with the usual potentials, a cutoff of 600 eV or four k-points moved an element's in r²SCAN by under 1% on average. No larger cell was tried, and no second code has repeated a film.", "lab_check": "Against seven measured couplings of Zn, Ga and O in crystalline oxides and hydroxides, r²SCAN's median miss was 20%, which misses our bar of 15%, LAK's 20% and HSE06's 18%. r²SCAN's were 20 to 26% too small at three Ga, 43% at the one Zn, and up to 17% too large at three O. With semicore potentials, which we tried afterwards, its median miss was 18%. We found none at In or H, or in a film.", "series": "Quadrupole couplings: oxygen vacancies in amorphous In–Ga oxide (In:Ga = 1:2)", "cell": {"name": "cell 2, site 159", "atoms_with_no_defect": "In24 Ga48 O108", "side_Å": 13.1, "film's_density_g/cm³": 5.82}, "charge": "+2", "metals_about_the_vacant_site_in_the_perfect_film": "In4", "atoms_within_4_Å_of_the_defect_or_described_below,_by_their_numbers_in_this_cell,_xyz_in_Å": "the vacant site: 0.00 0.00 0.00; O 75: 0.06 1.20 -1.36; O 79: -1.69 0.88 0.59; In 22: -1.57 -0.08 -1.25; In 20: 0.03 2.09 0.62; In 17: 1.56 0.02 -1.98; O 138: 2.06 -0.47 1.51; O 104: -0.20 -1.67 -2.17; O 146: -2.28 -1.99 -0.69; O 96: 2.85 1.22 -0.72; Ga 43: 2.41 -2.06 0.61; O 133: -0.97 -1.33 2.80; O 142: 0.86 -3.06 0.95; O 82: 2.69 -1.69 -1.24; O 100: 1.65 2.48 1.77; In 15: 1.00 -0.93 3.27; In 6: -1.20 -3.07 1.73; Ga 26: -2.81 1.76 1.72; O 105: -1.26 2.41 2.66; In 23: 3.38 1.20 1.27; O 167: -0.51 3.87 -0.37", "about_this_form": ["The film doesn't go back once this defect is undone, so its changes include a lasting rearrangement."], "nuclei": [{"nucleus": "¹⁷O of atom 82", "is": "the most changed O within 4 Å", "neighbours_(and_how_many_O_each_metal_has)": "Ga at 1.91 Å (4 O), Ga at 1.92 Å (5 O), In at 2.18 Å (6 O)", "from_the_defect_Å": 3.41, "in_the_perfect_film": "Ga at 1.87 Å (5 O), Ga at 1.88 Å (4 O), In at 2.14 Å (6 O)", "moved_from_there_Å": 0.18, "in_the_perfect_film_in_r²SCAN": {"C_Q_MHz": 5.37, "η": 0.21}, "C_Q_MHz": {"r²SCAN": 4.53, "LAK": 4.26, "HSE06": 4.71}, "η": {"r²SCAN": 0.45, "LAK": 0.47, "HSE06": 0.42}}, {"nucleus": "¹¹⁵In of atom 15", "is": "the most changed metal within 4 Å", "neighbours": "O at 2.06, 2.06, 2.08 and 2.10 Å; nearest metal Ga at 3.09 Å", "from_the_defect_Å": 3.54, "in_the_perfect_film": "O at 2.09, 2.09, 2.10, 2.14 and 2.21 Å; nearest metal Ga at 2.94 Å", "moved_from_there_Å": 0.12, "in_the_perfect_film_in_r²SCAN": {"C_Q_MHz": 125, "η": 0.59}, "C_Q_MHz": {"r²SCAN": 189, "LAK": 187, "HSE06": -197}, "η": {"r²SCAN": 0.96, "LAK": 0.95, "HSE06": 0.99}}], "other_atoms_within_4_Å": {"columns": "the atom (and its neighbours), its distance from the defect in Å, C_Q in MHz in the perfect film in r²SCAN, the same here in r²SCAN, LAK and HSE06, and η here in r²SCAN", "rows": ["O 75 (In3, was In2Ga) 1.81 4.30 3.10 2.77 3.32 0.80", "O 79 (In2Ga) 1.99 4.35 4.76 4.34 5.03 0.24", "In 22 (5 O) 2.01 117 -174 -171 -185 0.03", "In 20 (5 O) 2.18 -410 -305 -301 -325 0.64", "In 17 (6 O) 2.52 166 -284 -280 -299 0.93", "O 138 (In2Ga) 2.60 6.37 4.69 4.25 4.98 0.19", "O 104 (In3Ga, was In2Ga) 2.74 4.83 6.16 5.69 6.48 0.17", "O 146 (InGa2, was In2Ga2) 3.11 1.47 3.67 3.40 3.84 0.46", "O 96 (In2Ga) 3.19 4.67 4.66 4.26 4.92 0.37", "Ga 43 (4 O) 3.23 9.6 3.4 3.2 3.4 0.82", "O 133 (In2Ga) 3.25 5.12 5.29 4.78 5.58 0.48", "O 142 (InGa2) 3.32 5.14 4.29 4.00 4.49 0.94", "O 100 (In2Ga) 3.46 5.93 6.20 5.74 6.44 0.92", "In 6 (5 O, was 6 O) 3.72 247 -411 -407 -435 0.42", "Ga 26 (4 O) 3.74 23.8 17.0 17.1 17.7 0.81", "O 105 (In2Ga2) 3.81 2.18 3.37 3.24 3.44 0.20", "In 23 (5 O) 3.81 -194 202 198 213 0.93", "O 167 (InGa2) 3.92 6.43 5.79 5.28 6.08 0.54"]}, "run_times": ["r²SCAN ground state, with core levels and field gradients, in VASP, 2 runs (179 to 180 atoms): 669 to 780 s each on 16 vCPUs (AMD EPYC).", "LAK ground state, with core levels and field gradients, in VASP (179 atoms): 833 s on 16 vCPUs (Intel Xeon).", "HSE06 ground state, with core levels and field gradients, in VASP (179 atoms): 3,617 s on 16 vCPUs (AMD EPYC)."]}